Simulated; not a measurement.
{"formula": "Cs3Y2USe6", "space_group": "C2/m", "property": "Bader charges", "method": {"name": "r²SCAN+rVV10, with Bader's analysis of the density", "program": "our DFT code", "known_error": "In our tests on over 100 crystals, our DFT code's and VASP's mean charges of an element differed by 0.01 e in the median, and by about 0.3 e at most, in perchlorates, where our DFT code's match a calculation with all the electrons."}, "notes": ["A Bader charge is not an oxidation state: in a salt it's usually smaller, and in an alloy it also counts how the atoms share the space.", "Our own script averages the atoms' charges, and gives any maximum of the density on a bond between two like atoms of a non-metal or metalloid to those atoms.", "The values leave out spin–orbit coupling.", "The remaining notes are on the crystal's structure and ground state.", "A partly filled 5f shell has several states in r²SCAN, and a calculation can end in one that is up to 0.1 eV per atom above the lowest, with another gap and another ranking of the magnetic orders.", "The ground state's moments on uranium are the spins alone, without the orbital moments that spin–orbit coupling brings. The real moments on uranium, and their order, may be quite different, or they may vanish.", "r²SCAN puts the filled 5f levels of uranium too high and the empty ones too low, so the real gap may be much wider than r²SCAN's.", "The ground state's band edges weren't searched for again with spin–orbit coupling, so its gap with that may be too wide. The ground state's two gaps alone don't show whether spin–orbit coupling has inverted the bands.", "With spin–orbit coupling a gap in r²SCAN+rVV10 is usually too narrow, unless the bands are inverted, so it needn't be nearer the real one than the gap without.", "r²SCAN+rVV10 can choose the wrong magnetic order, or give one to a crystal that really has none."], "values": {"mean_charges_e": {"Cs": 0.77, "Y": 1.97, "U": 1.85, "Se": -1.35}, "mean_basin_volumes_Å3": {"Cs": 37.2, "Y": 15.6, "U": 22.9, "Se": 37.9}}, "structure": {"cell": {"a": 7.387, "b": 12.794, "c": 8.676, "beta": 106.49}, "sites": [["Cs", "2a", 0, 0, 0], ["Cs", "4g", 0, 0.3345, 0], ["Y", "4h", 0, 0.1668, 0.5], ["U", "2d", 0, 0.5, 0.5], ["Se", "4i", 0.2221, 0, 0.6879], ["Se", "8j", 0.2332, 0.3297, 0.6886]], "relaxed_in": "r²SCAN+rVV10", "starting_structure": "a calculated one from the Alexandria database"}, "ground_state": {"method": "r²SCAN+rVV10", "program": "our DFT code", "energy_above_hull_meV_per_atom": 3, "magnetic_order": "antiferromagnetic"}, "run_times": {"this_property": ["Our DFT code, r²SCAN+rVV10 single point with Bader charges, with its SCF unconverged (24 atoms, 60 k-points, spin-polarised): 17 min on 16 vCPUs (Intel Xeon).", "Our DFT code, r²SCAN+rVV10 single point with Bader charges (24 atoms, 60 k-points, spin-polarised): 17 min on 32 vCPUs (Intel Xeon).", "Together these used 14 vCPU-hours."]}}